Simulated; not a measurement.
{"formula": "SrAg2GaAl", "space_group": "P4/nmm", "property": "plasma frequency and Fermi velocity", "method": {"name": "r²SCAN", "program": "The DFT code and BoltzTraP2 26.3.1", "known_error": "In our tests on 28 metals, its plasma frequencies missed the measured ones by 13% in the median and were mostly too high, most of all in the magnets Fe and FeSn, at 1.7 and 2.6 times the measured."}, "notes": ["BoltzTraP2 interpolated the bands from 594 irreducible k-points. The sums over the Fermi surface are at 300 K, without spin–orbit coupling. The plasma frequency is Drude's, unscreened. All electrons are taken to have one mean free path λ, which isn't calculated. Correlations that make electrons heavier are left out."], "structure": {"origin_choice": 2, "cell": {"a": 4.522, "c": 10.77}, "sites": [["Sr", "2c", 0.25, 0.25, 0.2544], ["Ag", "2a", 0.75, 0.25, 0], ["Ag", "2c", 0.25, 0.25, 0.634], ["Ga", "2b", 0.75, 0.25, 0.5], ["Al", "2c", 0.25, 0.25, 0.8776]], "relaxed_in": "r²SCAN", "starting_structure": "a calculated one from the Open Quantum Materials Database"}, "values": {"plasma_frequency_eV": 5.54, "rms_fermi_velocity_1e5_m_per_s": 7.62, "resistivity_times_mean_free_path_1e-16_ohm_m2": 12.7, "lowest_plasma_frequency_eV": 4.36, "highest_plasma_frequency_eV": 6.04, "resistivity_times_mean_free_path_along_best_axis_1e-16_ohm_m2": 10.4, "resistivity_times_mean_free_path_along_worst_axis_1e-16_ohm_m2": 23.0}, "ground_state": {"method": "r²SCAN", "program": "dft", "energy_above_hull_meV_per_atom": 84, "magnetic_order": "none"}, "notes_on_the_results": {"notes": ["The plasma frequency is 6.04 eV in the ab plane and 4.36 along c, with a root mean square of 5.54. On their own k-mesh, these sums have 0.45 states per eV and atom at the Fermi level.", "The resistivity times λ is 10.4 × 10⁻¹⁶ Ω m² in the ab plane and 23.0 along c, with a harmonic mean of 12.7."]}, "run_times": {"this_property": ["r²SCAN single point with band energies (10 atoms, 196 k-points, bands at 42 k-points): 47 s on 4 vCPUs (Intel Xeon).", "r²SCAN single point with band energies, 6 runs (10 atoms, 196 k-points): from 11 s (bands at 105 k-points) to 21 s (bands at 234 k-points) on 16 vCPUs (Intel Xeon), summing to 1.8 min.", "BoltzTraP2, band interpolation and Boltzmann transport, 4 runs (10 atoms, 8 bands): from 6 s (42 irreducible k-points) to 9 s (234 irreducible k-points) on 4 vCPUs (AMD EPYC), summing to 29 s.", "Together these used 34 vCPU-minutes."]}}